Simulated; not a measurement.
{"formula": "RbLuFeS3", "space_group": "P2_1/m", "property": "Bader charges", "method": {"name": "r²SCAN+rVV10, with Bader's analysis of the density", "program": "our DFT code", "known_error": "In our tests on over 100 crystals, our DFT code's and VASP's mean charges of an element differed by 0.01 e in the median, and by about 0.3 e at most, in perchlorates, where our DFT code's match a calculation with all the electrons."}, "notes": ["Sites are numbered by element in the order of the structure's list, and are given only where an element's atoms differ by 0.05 e or more.", "A Bader charge is not an oxidation state: in a salt it's usually smaller, and in an alloy it also counts how the atoms share the space.", "Our own script averages the atoms' charges, and gives any maximum of the density on a bond between two like atoms of a non-metal or metalloid to those atoms.", "The remaining notes are on the crystal's structure and ground state.", "r²SCAN's large moments can open a gap in a chalcogenide or pnictide of Fe, Co or Ni that is really a metal, as FeSe is, though a real gap may also be over twice as wide.", "r²SCAN+rVV10 can choose the wrong magnetic order, or give one to a crystal that really has none.", "r²SCAN puts the magnetic metals Cr, Fe and Co too low in energy beside many of their compounds, so this crystal's energy above the hull may be too high."], "caution": "The crystal's structure or ground state is in some doubt; see the notes after the results.", "values": {"mean_charges_e": {"Rb": 0.83, "Lu": 1.97, "Fe": 0.93, "S": -1.24}, "charges_of_unlike_sites_e": {"S1": -1.26, "S2": -1.35, "S3": -1.12}, "mean_basin_volumes_Å3": {"Rb": 27.0, "Lu": 13.6, "Fe": 12.1, "S": 31.0}}, "structure": {"cell": {"a": 8.944, "b": 3.865, "c": 9.292, "beta": 109.95}, "sites": [["Rb", "2e", 0.2091, 0.25, 0.2358], ["Lu", "2e", 0.6651, 0.25, 0.1425], ["Fe", "2e", 0.0739, 0.25, 0.5937], ["S", "2e", 0.123, 0.25, 0.8517], ["S", "2e", 0.5323, 0.25, 0.8428], ["S", "2e", 0.8027, 0.25, 0.4602]], "relaxed_in": "r²SCAN+rVV10", "starting_structure": "a calculated one from the Open Quantum Materials Database"}, "ground_state": {"method": "r²SCAN+rVV10", "program": "our DFT code", "energy_above_hull_meV_per_atom": 19, "magnetic_order": "antiferromagnetic"}, "notes_on_the_results": {"notes": ["The basins leave out 3% of the cell, where the density is under 0.001 electrons per bohr³.", "The remaining notes are on the crystal's structure and ground state.", "In its magnetic order, a distortion strains the crystal by up to 0.6% and shifts atoms by up to 0.08 Å, which is averaged out in the structure that is given."]}, "run_times": {"this_property": ["Our DFT code, r²SCAN+rVV10 single point with Bader charges (48 atoms, 36 k-points, spin-polarised): 4.8 min on 16 vCPUs (Intel Xeon)."]}}